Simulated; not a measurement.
{"formula": "LiHBrCl", "space_group": "Cm", "property": "one free layer's structure and bands, and the energy to peel it off the crystal", "method": {"name": "r²SCAN+rVV10", "program": "dft", "known_error": "In our tests its exfoliation energies lay within the wide scatter of measurements for three crystals and 35% under the one measurement for a fourth, the gaps of 11 monolayers were on average a fifth narrower than tunnelling spectra give on a substrate (which itself narrows them), and the ionisation energies of three dichalcogenides were within 0.15 eV of the usual values on a substrate, so that with the narrow gaps their affinities came out 0.4 to 0.6 eV too large, while wide-gap BN's ionisation energy was 1.5 eV too small."}, "notes": ["Energies are for each Å² that the layer has in the crystal.", "The layers touch through hydrogen atoms and may be held by hydrogen bonds, which hold none of the crystals in our tests.", "A layer's two faces differ, and the crystal's layers all point one way, so the free layer's energy includes that of the field across it, which the crystal lacks.", "Here k is in the reciprocal vectors of the layer's cell.", "The layer is polar, so its ionisation energies and affinities are for its lower face and then its upper one, by the heights in its structure.", "The layer's values leave out spin–orbit coupling.", "The shortest contact between the crystal's layers is H–Br.", "The layer was relaxed with about 14 Å of vacuum between its images, keeping its symmetry, and wasn't tested for distortions or unstable vibrations. Its cell is converged to about 0.3% by its stress, with any steps made between relaxations in fixed cells.", "The space group and the ground state are the bulk crystal's, as are the sizes of the errors in the later notes, though their warnings about the method hold for the layer too.", "The remaining notes are on the crystal's structure and ground state.", "The gap of a halide in r²SCAN+rVV10 is typically 25 to 35% too narrow, by our tests."], "caution": "Some of these results are doubtful; see the notes after them.", "values": {"exfoliation_energy_meV_per_Å2": null, "exfoliation_energy_without_relaxing_the_layer_meV_per_Å2": 42.0, "layer_band_gap_eV": null, "layer_spacing_in_the_crystal_Å": 6.06, "shortest_contact_between_layers_Å": 2.23}, "structure": {"free_layer": {"layer_group_in_its_standard_setting": "cm11", "cell": {"a": 4.183, "b": 4.183, "gamma": 119.31}, "columns": ["element", "x", "y", "height_Å"], "atoms": [["Li", 0.9254, 0.0746, -1.344], ["H", 0.1258, 0.8742, 1.194], ["Br", 0.5916, 0.4084, -1.541], ["Cl", 0.9543, 0.0457, 1.541]], "relaxed_in": "r²SCAN+rVV10"}, "bulk_crystal": {"cell": {"a": 7.014, "b": 4.092, "c": 7.027, "beta": 120.37}, "sites": [["Li", "2a", 0, 0, 0], ["H", "2a", 0.2547, 0, 0.5388], ["Br", "2a", 0.2697, 0, 0.864], ["Cl", "2a", 0.3039, 0, 0.3802]], "relaxed_in": "r²SCAN+rVV10", "starting_structure": "a calculated one from the Alexandria database"}}, "ground_state": {"method": "r²SCAN+rVV10", "program": "dft", "energy_above_hull_meV_per_atom": 40, "magnetic_order": "none"}, "notes_on_the_results": {"notes": ["As the free layer relaxes it breaks or forms bonds (Cl–Li goes from 2.43 to 2.89 Å), so it's no longer the crystal's layer. So the relaxed layer's figures are unreliable, and none is given as a value. Its structure is given as its runs left it.", "The layer changes its shape when it's freed, with atoms moving by up to 1.1 Å.", "Where the edges lie is less sure than the gap, since other valleys may come close.", "The layer's gap in HSE06 isn't given, since that is set up only for a layer with a gap of its own whose two faces' vacuum levels differ by under 0.5 eV.", "The free layer's field may be why its gap is narrower than the crystal's. Its two edges would then lie towards opposite faces, and light might be only weakly absorbed between them. Neither was calculated."]}, "run_times": {"this_property": ["r²SCAN+rVV10 single point, 12 runs (4 atoms): from 8 s (36 k-points, cell with vacuum) to 12 s (180 k-points) on 4 vCPUs (Intel Xeon), summing to 2.0 min.", "r²SCAN+rVV10 relaxation in a fixed cell, 9 runs (4 atoms): from 11 s (36 k-points, cell with vacuum, 4 steps) to 28 s (36 k-points, cell with vacuum, 13 steps) on 4 vCPUs (Intel Xeon), summing to 2.4 min.", "r²SCAN+rVV10 single point with band energies, 2 runs (4 atoms, 36 k-points, cell with vacuum): 12 s (bands at 24 k-points) and 19 s (bands at 70 k-points) on 4 vCPUs (Intel Xeon).", "Together these used 20 vCPU-minutes."]}}